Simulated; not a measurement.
{"formula": "Y4Rh3In", "space_group": "P4/mmm", "property": "plasma frequency and Fermi velocity", "method": {"name": "r²SCAN", "program": "The DFT code and BoltzTraP2 26.3.1", "known_error": "In our tests on 28 metals, its plasma frequencies missed the measured ones by 13% in the median and were mostly too high, most of all in the magnets Fe and FeSn, at 1.7 and 2.6 times the measured."}, "notes": ["BoltzTraP2 interpolated the bands from 765 irreducible k-points. The sums over the Fermi surface are at 300 K, without spin–orbit coupling. The plasma frequency is Drude's, unscreened. All electrons are taken to have one mean free path λ, which isn't calculated. Correlations that make electrons heavier are left out."], "values": {"plasma_frequency_eV": 5.17, "rms_fermi_velocity_1e5_m_per_s": 6.3, "resistivity_times_mean_free_path_1e-16_ohm_m2": 12.0, "lowest_plasma_frequency_eV": 5.06, "highest_plasma_frequency_eV": 5.23, "resistivity_times_mean_free_path_along_best_axis_1e-16_ohm_m2": 11.8, "resistivity_times_mean_free_path_along_worst_axis_1e-16_ohm_m2": 12.5}, "structure": {"cell": {"a": 4.903, "c": 7.177}, "sites": [["Y", "4i", 0, 0.5, 0.2342], ["Rh", "1a", 0, 0, 0], ["Rh", "1b", 0, 0, 0.5], ["Rh", "1c", 0.5, 0.5, 0], ["In", "1d", 0.5, 0.5, 0.5]], "relaxed_in": "r²SCAN", "starting_structure": "a calculated one from the Alexandria database"}, "ground_state": {"method": "r²SCAN", "program": "dft", "energy_above_hull_meV_per_atom": 93, "magnetic_order": "none"}, "notes_on_the_results": {"notes": ["The plasma frequency is 5.23 eV in the ab plane and 5.06 along c, with a root mean square of 5.17. On their own k-mesh, these sums have 0.56 states per eV and atom at the Fermi level.", "The resistivity times λ is 11.8 × 10⁻¹⁶ Ω m² in the ab plane and 12.5 along c, with a harmonic mean of 12.0."]}, "run_times": {"this_property": ["r²SCAN single point with band energies, 2 runs (8 atoms, 256 k-points): 15 s (bands at 54 k-points) and 19 s (bands at 126 k-points) on 4 vCPUs (Intel Xeon).", "r²SCAN single point with band energies, 5 runs (8 atoms, 256 k-points): from 8 s (bands at 280 k-points) to 15 s (bands at 765 k-points) on 16 vCPUs (AMD EPYC), summing to 58 s.", "BoltzTraP2, band interpolation and Boltzmann transport, 4 runs (8 atoms, 5 bands): from 5 s (280 irreducible k-points) to 8 s (765 irreducible k-points) on 4 vCPUs (Intel Xeon), summing to 25 s.", "Together these used 19 vCPU-minutes."]}}